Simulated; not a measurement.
{"film": "amorphous In–Zn oxide (In:Zn = 5:1)", "defect": "one added H", "method": "Plane-wave PAW DFT in VASP 6.6.1, with the potentials In_d, Ga_d_GW, Zn, O and H, at 450 eV, in a periodic amorphous cell of about 72 metal atoms, made self-consistent at the one k-point (¼, ¼, ¼). Each run begins with a rough one in PBEsol, which in a charged cell gives a BRMIX warning, as it starts from neutral atoms. Every run is a single point at a structure that r²SCAN relaxed in our DFT code, in a cell that a learned potential had quenched. A defect's structure is a minimum from a search about one site. It needn't be the lowest there, nor its charge the stable one. The cell has one defect for about 100 O, and a uniform background cancels any charge. Its O are matched to the perfect film's by the least movement, which also names any vacant site, and a distance from the defect is from the nearest of that site and its H. r²SCAN and LAK are meta-GGAs, and HSE06 is a screened hybrid. A quadrupole coupling, as NMR sees it, is C_Q = eQV_zz/h, where V_zz is the largest principal value in size of the electric field gradient at the nucleus, with the atoms at rest and no spin. η is that tensor's asymmetry, from 0 to 1, and near 1 the sign of C_Q means little. Q is 2.85783 for ²H, −25.58 for ¹⁷O, 772 for ¹¹⁵In, 107 for ⁷¹Ga and 122 for ⁶⁷Zn, in mb (Pyykkö, Mol. Phys. 116, 1328, 2018), the last good to 8%. The cores are frozen, so their polarisation is left out. The atoms described are any H, any hydroxyl's O, the nearest metal to any H on metal and, where electrons are trapped, the nearby metal or pair of metals whose spheres gain most s electrons in r²SCAN. Beside an H, those must also match the metals that hold the electrons in our DFT code. If that leaves no O or no metal, the most changed one is added, which is that within 4 Å whose 1s level the defect moves most, up or down. In, Ga and Zn count as bonded to O within 2.65, 2.35 and 2.5 Å, and to H within 2.45, 2.2 and 2.25, and H to O within 1.3.", "film's_making": "The film is modelled by 7 cubic, periodic and stoichiometric cells of 174 atoms, with no surface and no hydrogen of their own. A learned potential cooled each from a melt, at 30 K/ps from 1,900 to 700 K, at no pressure. Most compositions were cooled more slowly, but those like this one then tend to crystallise. 1 more of this film's cells was dropped for beginning to crystallise. r²SCAN relaxed the cells to zero pressure, though a cube keeps a shear stress of about 1 GPa, and aged them: it put a vacancy (neutral, and +2) or a proton at each O, or a hydride beside each metal atom, relaxed, undid that and relaxed again, and kept any form that was over 0.04 eV lower with no O–O or metal–metal bond. A wider search can still find lower ones. A sputtered or ALD film isn't made so, and its structure may differ.", "known_errors": "Against PySCF's r²SCAN with all electrons in 11 small molecules, the gradients at In, Ga and Zn were on average 10 to 12% too small with the usual potentials, and 2 to 4% with semicore ones, which free the next s and p shells. With either they were about 4% too small at O, and 3% too large at H. In four cells of amorphous InGaZnO₄, semicore potentials raised In's by 10%, Ga's by 9% and Zn's by 4%. No value here is corrected for that. In five defects' cells with the usual potentials, a cutoff of 600 eV or four k-points moved an element's in r²SCAN by under 1% on average. No larger cell was tried, and no second code has repeated a film.", "lab_check": "Against seven measured couplings of Zn, Ga and O in crystalline oxides and hydroxides, r²SCAN's median miss was 20%, which misses our bar of 15%, LAK's 20% and HSE06's 18%. r²SCAN's were 20 to 26% too small at three Ga, 43% at the one Zn, and up to 17% too large at three O. With semicore potentials, which we tried afterwards, its median miss was 18%. We found none at In or H, or in a film.", "series": "Quadrupole couplings: added H atoms in amorphous In–Zn oxide (In:Zn = 5:1)", "cell": {"name": "cell 3, site 94", "atoms_with_no_defect": "In60 Zn12 O102", "side_Å": 13.24, "film's_density_g/cm³": 6.63}, "charge": "−1", "hydrogen_is": "H on metal", "atoms_within_4_Å_of_the_defect_or_described_below,_by_their_numbers_in_this_cell,_xyz_in_Å": "H 174: 0.00 0.00 0.00; In 9: -0.63 -0.91 1.39; In 4: -0.41 1.12 -1.46; O 129: 2.61 0.25 -0.31; O 154: 0.87 0.51 2.46; O 94: 0.89 -1.32 -2.14; O 119: 0.63 2.61 -0.16; O 169: -2.05 -0.15 -1.86; In 49: 2.17 1.72 1.05; O 107: -1.25 -2.68 0.36; O 82: -2.92 -0.34 0.87; O 160: -2.07 2.28 -0.40; O 106: 1.36 1.62 -2.59; O 121: 0.58 -2.37 2.49; In 52: 2.57 -0.09 -2.38; Zn 71: -3.02 -2.01 -0.17; In 36: -1.12 -1.85 -2.94; O 151: -1.67 -0.58 3.24; In 6: 1.33 -3.19 -1.31; In 8: -0.81 1.36 3.50; In 47: -0.92 3.71 0.73; In 18: -3.83 0.95 -0.56", "about_this_form": ["This form came from a search for H on metal, which usually isn't the lowest at this charge: in r²SCAN a hydroxyl beside a metal–metal bond is often lower."], "nuclei": [{"nucleus": "²H of atom 174", "is": "an H on metal", "neighbours_(and_how_many_O_each_metal_has)": "In at 1.77 Å (5 O), In at 1.89 Å (5 O); nearest O at 2.64 and 2.66 Å", "C_Q_MHz": {"r²SCAN": 0.086, "LAK": 0.089, "HSE06": 0.088}, "η": {"r²SCAN": 0.1, "LAK": 0.1, "HSE06": 0.1}}, {"nucleus": "¹⁷O of atom 107", "is": "the most changed O within 4 Å", "neighbours_(and_how_many_O_each_metal_has)": "Zn at 1.97 Å (4 O), In at 2.07 Å (6 O), In at 2.14 Å (5 O)", "from_the_defect_Å": 2.97, "in_the_perfect_film": "Zn at 1.99 Å (4 O), In at 2.05 Å (5 O), In at 2.09 Å (6 O)", "moved_from_there_Å": 0.17, "in_the_perfect_film_in_r²SCAN": {"C_Q_MHz": 3.6, "η": 0.58}, "C_Q_MHz": {"r²SCAN": 2.85, "LAK": 2.62, "HSE06": 3.06}, "η": {"r²SCAN": 0.15, "LAK": 0.15, "HSE06": 0.14}}, {"nucleus": "¹¹⁵In of atom 9", "is": "the nearest metal to an H on metal", "neighbours": "O at 2.14, 2.15, 2.20, 2.33 and 2.41 Å; H at 1.77 Å; nearest metal Zn at 3.06 Å", "from_the_defect_Å": 1.77, "in_the_perfect_film": "O at 2.05, 2.06, 2.13, 2.22 and 2.39 Å; nearest metal In at 3.04 Å", "moved_from_there_Å": 0.14, "in_the_perfect_film_in_r²SCAN": {"C_Q_MHz": -326, "η": 0.24}, "C_Q_MHz": {"r²SCAN": -209, "LAK": -210, "HSE06": 216}, "η": {"r²SCAN": 0.99, "LAK": 0.97, "HSE06": 0.98}}], "other_atoms_within_4_Å": {"columns": "the atom (and its neighbours), its distance from the defect in Å, C_Q in MHz in the perfect film in r²SCAN, the same here in r²SCAN, LAK and HSE06, and η here in r²SCAN", "rows": ["In 4 (5 O and 1 H, was 6 O) 1.89 -313 -201 -198 -214 0.97", "O 129 (In3) 2.64 4.56 4.99 4.58 5.28 0.57", "O 154 (In3Zn, was In3) 2.66 5.23 2.90 2.80 2.97 0.72", "O 94 (In3, was In4) 2.67 3.34 4.83 4.40 5.11 0.28", "O 119 (In4) 2.69 1.26 -1.76 -1.79 -1.71 0.32", "O 169 (In4) 2.77 -2.12 1.53 1.46 1.58 0.65", "In 49 (6 O) 2.96 -239 -232 -231 -242 0.29", "O 82 (In3Zn) 3.06 1.63 1.76 1.60 1.94 0.71", "O 160 (In4) 3.11 -1.40 -1.33 -1.21 -1.42 0.54", "O 106 (In4) 3.35 -1.51 1.22 1.08 1.33 0.12", "O 121 (In3Zn) 3.49 2.91 2.52 2.32 2.73 0.85", "In 52 (5 O) 3.51 211 224 220 238 0.17", "Zn 71 (4 O) 3.63 18.8 -14.6 14.8 14.9 0.99", "In 36 (6 O) 3.65 -227 -217 -215 -227 0.09", "O 151 (In3Zn) 3.69 -2.33 -1.97 -1.94 -2.00 0.37", "In 6 (5 O) 3.69 235 217 214 229 0.82", "In 8 (5 O) 3.84 249 202 199 215 0.96", "In 47 (5 O) 3.89 246 211 209 224 0.12", "In 18 (6 O) 3.99 146 174 173 181 0.34"]}, "run_times": ["r²SCAN ground state, with core levels and field gradients, in VASP, 2 runs (174 to 175 atoms): 604 to 921 s each on 16 vCPUs (AMD EPYC).", "LAK ground state, with core levels and field gradients, in VASP (175 atoms): 768 s on 16 vCPUs (AMD EPYC).", "HSE06 ground state, with core levels and field gradients, in VASP (175 atoms): 2,119 s on 16 vCPUs (AMD EPYC)."]}